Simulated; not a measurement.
{"material": "amorphous Ta₀.₈Mg₀.₂O₂.₂ on GaN", "family": "amorphous insulators on GaN and silicon carbide", "design": {"channel": "GaN", "host": "Ta", "guest": "Mg", "share": 0.2, "nitrogen": 0}, "what": "one cell of amorphous Ta₀.₈Mg₀.₂O₂.₂", "formula": "Mg6Ta24O66", "method": "Quenched from the melt with the learned potential PET-MAD, which also gave the vibrations, and relaxed with its cell in r²SCAN (our DFT code). The gap with vibrations is from one snapshot, so its difference from the gap at rest is noisy. A gap is at Γ. It passes over one filled level for every 20 anions, and up to as many empty ones that are spread over fewer than ten atoms. The optical permittivity is from r²SCAN in VASP.", "check_against_measurements": {"summary": "Barriers for holes were compared with 18 photoemission values from three groups, mostly of simple oxides on GaN. A change of insulator within one group's values was 0.63 eV off, against 1.03 eV for predicting no change, but among the metal oxides alone it was hardly better than predicting no change. Barriers for electrons failed the same check (1.6 eV off, no better than no change), and oxynitrides, the interface's own dipole and the other properties are unchecked.", "properties": {"barrier for holes": {"bar": "missed, with an error in a change of 0.63 eV, where 0.5 was allowed and predicting no change gives 1.03", "least_change_taken_as_resolved": "0.65 eV"}}, "failed": {"barrier for electrons": "an error in a change of 1.63 eV, against a bar of 0.50 and 1.60 for predicting no change"}}, "known_limit": "Against 12 measured cases on GaN and SiC, ten of this method's conduction edges were within about 0.8 eV, as often high as low. MgO's was about 3 eV too low, and that of an oxide of Al and Ti 1.5 eV too high. So a change in the barrier for electrons between insulators was no better than predicting none.", "caveats": ["By our own rule, a cell is partly crystallised if its cations' strongest Bragg peak is over half a perfect crystal's. Glassy ones have 0.15 to 0.4 of it, and some lie between.", "The hybrid's gaps of these glasses can miss those of real films by about 2 eV either way. Silica's is 9.9 eV against a measured 8.9 (Afanas'ev and Stesmans, 2000), and MgO's barriers on GaN are 2.3 eV for holes and 0.1 for electrons, against a measured 1.2 and 2.8 (Supardan and colleagues, 2019)."], "quench_ps": 13.8, "partly_crystallised": false, "density_g_cm3": 6.626, "optical_permittivity_zz": 3.799, "gap_ev": {"r2scan": 4.146, "hse06": 5.243, "dielectric_dependent_pbe0": 6.138, "dielectric_dependent_pbe0_with_vibrations": 5.681}, "cations": {"Mg": {"anions_around": 4.5, "median_bond_angstrom": 2.005}, "Ta": {"anions_around": 5.625, "median_bond_angstrom": 1.959}}, "largest_force_left_ev_angstrom": 0.06, "structure_from_learned_potential": {"lattice_angstrom": [[11.133, 0.0, 0.0], [0.0, 11.133, 0.0], [0.0, 0.0, 11.133]], "sites_fractional": [["O", 0.5103, 0.9327, 0.8435], ["O", 0.6231, 0.7641, 0.6904], ["Mg", 0.5431, 0.4298, 0.5398], ["Ta", 0.0176, 0.4794, 0.5787], ["O", 0.0521, 0.4163, 0.4153], ["O", 0.6687, 0.8394, 0.2198], ["O", 0.7946, 0.3495, 0.825], ["O", 0.0783, 0.9326, 0.6969], ["Ta", 0.4579, 0.0841, 0.8122], ["Ta", 0.6131, 0.0077, 0.2311], ["O", 0.2723, 0.5014, 0.2873], ["Ta", 0.5858, 0.6395, 0.3527], ["O", 0.9948, 0.4467, 0.7453], ["Mg", 0.2203, 0.2067, 0.9002], ["O", 0.5359, 0.0603, 0.3626], ["O", 0.9115, 0.8845, 0.3594], ["Ta", 0.0696, 0.2444, 0.4176], ["O", 0.1766, 0.6493, 0.093], ["O", 0.9074, 0.0191, 0.0125], ["O", 0.7502, 0.0492, 0.5054], ["Ta", 0.1716, 0.056, 0.62], ["O", 0.4561, 0.2865, 0.198], ["O", 0.5806, 0.3893, 0.7707], ["Ta", 0.1389, 0.5955, 0.2378], ["Ta", 0.2745, 0.6215, 0.6579], ["O", 0.2239, 0.2725, 0.3235], ["Mg", 0.8166, 0.1323, 0.1058], ["O", 0.6395, 0.7631, 0.9631], ["O", 0.8552, 0.2957, 0.1201], ["O", 0.9865, 0.3033, 0.588], ["O", 0.9027, 0.2211, 0.3827], ["O", 0.0273, 0.311, 0.9303], ["Mg", 0.2448, 0.7036, 0.9443], ["Ta", 0.8438, 0.7451, 0.2873], ["Ta", 0.5227, 0.7586, 0.8242], ["O", 0.294, 0.716, 0.5269], ["O", 0.9817, 0.6511, 0.3022], ["Ta", 0.6804, 0.2423, 0.7281], ["O", 0.6013, 0.1825, 0.8781], ["O", 0.2971, 0.9671, 0.2789], ["Ta", 0.3152, 0.8381, 0.3968], ["Ta", 0.4082, 0.4471, 0.832], ["Ta", 0.5353, 0.7814, 0.0935], ["Ta", 0.7017, 0.492, 0.8757], ["O", 0.2622, 0.9541, 0.5192], ["O", 0.4014, 0.1525, 0.9588], ["O", 0.0625, 0.1058, 0.2884], ["O", 0.6241, 0.5809, 0.5216], ["O", 0.098, 0.1698, 0.763], ["O", 0.7302, 0.6079, 0.2696], ["O", 0.489, 0.9423, 0.1288], ["O", 0.5503, 0.125, 0.6704], ["O", 0.4074, 0.7583, 0.9831], ["O", 0.4198, 0.3097, 0.4759], ["Ta", 0.3687, 0.3626, 0.3209], ["Mg", 0.5977, 0.1424, 0.4996], ["O", 0.3049, 0.0617, 0.7409], ["O", 0.8789, 0.7904, 0.6282], ["Ta", 0.9642, 0.2746, 0.7622], ["O", 0.6638, 0.2968, 0.5694], ["O", 0.1977, 0.2099, 0.5443], ["O", 0.5011, 0.4901, 0.3614], ["O", 0.6305, 0.137, 0.1114], ["O", 0.7562, 0.5841, 0.7487], ["O", 0.6332, 0.3846, 0.011], ["O", 0.1929, 0.1387, 0.0606], ["O", 0.0971, 0.7933, 0.8993], ["O", 0.0945, 0.6586, 0.6763], ["O", 0.5382, 0.5801, 0.8662], ["O", 0.7817, 0.052, 0.258], ["O", 0.0267, 0.0748, 0.5132], ["O", 0.2753, 0.5545, 0.8389], ["O", 0.7271, 0.7526, 0.4348], ["O", 0.1015, 0.9031, 0.1131], ["O", 0.4056, 0.503, 0.6488], ["Ta", 0.0047, 0.7936, 0.7434], ["Ta", 0.1718, 0.0356, 0.1838], ["O", 0.8827, 0.8209, 0.861], ["O", 0.835, 0.5232, 0.9839], ["O", 0.5077, 0.65, 0.1913], ["Ta", 0.5256, 0.2613, 0.0393], ["O", 0.4727, 0.7805, 0.3826], ["Ta", 0.8783, 0.0501, 0.4093], ["Ta", 0.7493, 0.6814, 0.5952], ["O", 0.0477, 0.4613, 0.1603], ["Mg", 0.3015, 0.3372, 0.6042], ["O", 0.3681, 0.7413, 0.7518], ["O", 0.404, 0.3845, 0.9858], ["O", 0.8806, 0.5691, 0.5441], ["O", 0.3337, 0.3032, 0.7744], ["Ta", 0.9434, 0.4051, 0.0453], ["O", 0.8346, 0.1638, 0.7271], ["O", 0.194, 0.4792, 0.586], ["O", 0.2067, 0.7421, 0.3168], ["Ta", 0.9634, 0.8661, 0.0076], ["O", 0.8776, 0.7769, 0.1201]]}, "structure_after_r2scan": {"lattice_angstrom": [[10.847, 0.383, -0.094], [0.383, 11.254, -0.247], [-0.094, -0.247, 11.401]], "sites_fractional": [["O", 0.5084, 0.9409, 0.841], ["O", 0.6113, 0.7571, 0.6963], ["Mg", 0.5464, 0.4345, 0.5308], ["Ta", 0.0219, 0.4717, 0.5891], ["O", 0.0495, 0.4048, 0.4278], ["O", 0.6632, 0.8523, 0.2238], ["O", 0.8055, 0.3475, 0.8324], ["O", 0.0734, 0.9339, 0.6998], ["Ta", 0.4592, 0.0964, 0.8008], ["Ta", 0.6092, 0.025, 0.2207], ["O", 0.2665, 0.493, 0.2868], ["Ta", 0.5854, 0.6298, 0.3509], ["O", 0.0038, 0.4449, 0.7527], ["Mg", 0.2025, 0.1959, 0.9312], ["O", 0.529, 0.0894, 0.3463], ["O", 0.9038, 0.8844, 0.3656], ["Ta", 0.0712, 0.2358, 0.4215], ["O", 0.1636, 0.638, 0.0829], ["O", 0.9113, 0.0205, 0.0176], ["O", 0.7401, 0.0622, 0.4953], ["Ta", 0.1652, 0.0491, 0.6229], ["O", 0.4476, 0.2935, 0.1819], ["O", 0.5954, 0.3957, 0.7754], ["Ta", 0.1342, 0.5953, 0.2281], ["Ta", 0.2747, 0.6229, 0.6591], ["O", 0.2291, 0.2654, 0.3295], ["Mg", 0.8171, 0.1382, 0.111], ["O", 0.6327, 0.7638, 0.9703], ["O", 0.8609, 0.2961, 0.1172], ["O", 0.9866, 0.3007, 0.5946], ["O", 0.9008, 0.2209, 0.3822], ["O", 0.042, 0.3067, 0.9347], ["Mg", 0.2413, 0.6967, 0.9472], ["Ta", 0.8323, 0.7534, 0.2857], ["Ta", 0.5132, 0.7686, 0.83], ["O", 0.2809, 0.7037, 0.5247], ["O", 0.9768, 0.6521, 0.2958], ["Ta", 0.6869, 0.2401, 0.7268], ["O", 0.6027, 0.1907, 0.8739], ["O", 0.3105, 0.9409, 0.285], ["Ta", 0.3104, 0.8204, 0.4031], ["Ta", 0.4171, 0.4464, 0.8205], ["Ta", 0.5264, 0.792, 0.0974], ["Ta", 0.7061, 0.5021, 0.8734], ["O", 0.2496, 0.9392, 0.5174], ["O", 0.3908, 0.1655, 0.9429], ["O", 0.0738, 0.0936, 0.2978], ["O", 0.6304, 0.5767, 0.5157], ["O", 0.111, 0.1653, 0.7682], ["O", 0.7295, 0.6126, 0.2607], ["O", 0.484, 0.9586, 0.1194], ["O", 0.5645, 0.1244, 0.668], ["O", 0.3964, 0.7711, 0.9857], ["O", 0.4341, 0.3069, 0.4694], ["Ta", 0.3683, 0.3551, 0.3164], ["Mg", 0.579, 0.1607, 0.4963], ["O", 0.3181, 0.0558, 0.7158], ["O", 0.8654, 0.795, 0.638], ["Ta", 0.9713, 0.278, 0.7642], ["O", 0.6656, 0.3, 0.5777], ["O", 0.2018, 0.196, 0.5444], ["O", 0.5045, 0.4844, 0.3535], ["O", 0.6307, 0.1436, 0.1025], ["O", 0.7591, 0.5831, 0.7505], ["O", 0.6322, 0.3894, 0.0093], ["O", 0.2031, 0.1171, 0.0773], ["O", 0.0975, 0.7995, 0.8997], ["O", 0.0899, 0.661, 0.6831], ["O", 0.5352, 0.5861, 0.8662], ["O", 0.7828, 0.0577, 0.2539], ["O", 0.0204, 0.0752, 0.5157], ["O", 0.2752, 0.5564, 0.8294], ["O", 0.7265, 0.7465, 0.4378], ["O", 0.1055, 0.8904, 0.12], ["O", 0.4167, 0.5094, 0.6465], ["Ta", 0.9986, 0.8014, 0.7478], ["Ta", 0.1821, 0.0155, 0.1916], ["O", 0.8755, 0.824, 0.8674], ["O", 0.8352, 0.5263, 0.9898], ["O", 0.4974, 0.6715, 0.199], ["Ta", 0.5266, 0.2729, 0.0261], ["O", 0.4765, 0.768, 0.408], ["Ta", 0.8735, 0.054, 0.4078], ["Ta", 0.7446, 0.6825, 0.5955], ["O", 0.0488, 0.4537, 0.1633], ["Mg", 0.3091, 0.3218, 0.5931], ["O", 0.3575, 0.7464, 0.7538], ["O", 0.3975, 0.3925, 0.9702], ["O", 0.8846, 0.5712, 0.5523], ["O", 0.3755, 0.2976, 0.7495], ["Ta", 0.9449, 0.4015, 0.0475], ["O", 0.8489, 0.1631, 0.7237], ["O", 0.1998, 0.4728, 0.5933], ["O", 0.2059, 0.7321, 0.3098], ["Ta", 0.9609, 0.8641, 0.0126], ["O", 0.8757, 0.7866, 0.125]]}, "run_times": ["r²SCAN and HSE06 on the channel's crystal in our DFT code (4 atoms): 11 s on 16 vCPUs (Intel Xeon).", "melt, quench and vibrations of the glass with PET-MAD, 6 runs (96 atoms): 1,979 to 2,067 s each on 4 vCPUs (AMD EPYC).", "r²SCAN relaxation of the glass in our DFT code, 6 runs (96 atoms): 147 to 316 s each on 16 vCPUs (AMD EPYC).", "levels of the glass in our DFT code, once with HSE06 and twice with dielectric-dependent PBE0, 6 runs (96 atoms): 260 to 437 s each on 16 vCPUs (AMD EPYC, Intel Xeon).", "melt and quench of the insulator on the channel with PET-MAD, 10 runs (289 atoms): 551 to 1,463 s each on 16 vCPUs (AMD EPYC, Intel Xeon).", "r²SCAN relaxation of the stack in our DFT code, 10 runs (379 atoms): 407 to 1,831 s each on 16 vCPUs (Intel Xeon)."]}